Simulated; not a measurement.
{"series": "The residual resistivity of aluminides with P on sites of Al, about 3 for each 100 of all the crystal's sites", "what_changes": "the host", "about": "These values are gathered from the members' own records, and the series may have further members that aren't given here. A pair of members is compared in the methods that have both. The methods disagree on it if two put it in opposite orders, each by more than any stated margin, and it's otherwise too close to tell if one is within that margin. Signs are counted likewise. A percentage is null where the mean size is within the margin. Agreement between methods doesn't show that they're right.", "quantities": [{"quantity": "the residual resistivity, in µΩ·cm", "methods_and_checks": ["The Kubo–Greenwood formula on plane-wave DFT in VASP, with our own extrapolation from an added scattering rate η to none, in three random supercells of about 200 sites, with their atoms at rest after relaxations by a learned potential and then PBEsol. The cells' scatter leaves a value unsure by several per cent or more, in all the methods alike, so close members' order is unsure. We didn't calculate whether a crystal would hold so much disorder. We compared about 680 of our results with about 3 defects for each 100 sites, in PBEsol, with the dilute limit by another method and program, which they needn't match exactly. In hosts with ample carriers, about 530 defects with no spin gave a median of 0.99 times that limit, with four fifths between 0.78 and 1.22 times, and all between 0.3 and 2.5. Another 70 weak scatterers, whose limit is under 5 µΩ·cm, gave 0.8 to 2.3 times, and 34 that were run with spin 0.2 to 1.9. In semimetals and other hosts with few carriers, 46 gave 0.1 to 3.3 times. That leaves out the cases that we call unresolved and ten whose guests lay in another place, and no larger amount was compared. The functionals share these errors, so their spread is no bound on them. This method narrowly passed its lab check on crystals. r²SCAN (or PBEsol, for three with moments) was off by a factor of 1.32 on average, where our limit for passing is 1.35, against the measured residual resistivities of 21 crystals with 2 to 26% of vacancies or solutes. It gave 0.6 to 1.3 times the measured value, but 3.5 times for one nitride whose perfect crystal is unstable. It put in the right order all ten pairs that differ only in amount, and whose measured values differ by over 20%. None had interstitials or exchanged atoms, and none was of NiAl, TiN, Ru, Mo, Rh or Ir."], "members": [{"member": "Al3Sc (L12), with 2.9 for each 100 of all its sites, which is 4% of its Al sites", "note": "In r²SCAN the cells differ so much that the value is over 15% unsure.", "r²SCAN": 19.7, "PBEsol": 19.6, "LDA": 19.7}, {"member": "CuAl2 (θ phase), with 2.9 for each 100 of all its sites, which is 4% of its Al sites", "r²SCAN": 12.1, "PBEsol": 10.8, "LDA": 10.5}, {"member": "NiAl (CsCl type), with 2.8 for each 100 of all its sites, which is 6% of its Al sites", "r²SCAN": 7.2, "PBEsol": 7.2, "LDA": 7.3}, {"member": "RuAl (CsCl type), with 2.8 for each 100 of all its sites, which is 6% of its Al sites", "r²SCAN": 5.1, "PBEsol": 4.9, "LDA": 4.9}], "agreement": {"margin": 2.0, "all methods": {"on_each_member's_sign": {"agree": 4, "disagree": 0}, "on_each_pair's_order": {"agree": 6, "disagree": 0}}, "PBEsol against r²SCAN": {"on_each_member's_sign": {"agree": 4, "disagree": 0}, "on_each_pair's_order": {"agree": 6, "disagree": 0}, "mean_difference": -0.4, "mean_absolute_difference_as_percent_of_the_mean_size": 3.6, "mean_absolute_difference_in_changes_between_members_as_percent_of_their_mean_size": 8.2}, "LDA against r²SCAN": {"on_each_member's_sign": {"agree": 4, "disagree": 0}, "on_each_pair's_order": {"agree": 6, "disagree": 0}, "mean_difference": -0.425, "mean_absolute_difference_as_percent_of_the_mean_size": 4.3, "mean_absolute_difference_in_changes_between_members_as_percent_of_their_mean_size": 10.9}}}]}